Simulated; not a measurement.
{"material": "amorphous Al₄₉Mg₂₆Si₁₃Y₁₂ oxide", "family": "silicate glasses and oxynitrides", "design": {"base": "Al", "second": "Si", "second_percent": 13, "third": "Y", "third_percent": 12, "fourth": "Mg", "fourth_percent": 26, "nitrogen": 0}, "nominal_atomic_percent": {"Al": 20.12, "Mg": 10.68, "O": 58.93, "Si": 5.34, "Y": 4.93}, "method": "One cell of this glass, which learned potentials quenched from the melt and DFT then relaxed. One cell's values scatter about the glass's. Springs kept the hot anions from pairing. So fast a quench leaves more disorder than a real glass has, and the composition may really crystallise or unmix. VASP then calculated the cells in r²SCAN+rVV10 at one k-point, without spin. A cell counts as relaxed if no force is over 0.15 eV/Å. A learned potential proposes how the ions follow a strain or a field, and directions in which it slides are pinned. That can leave one cell's modulus a fifth too high. The moduli are Voigt's averages, an upper bound. Neighbours are counted within 1.32 times the cation's usual distance to its three nearest anions, and their means are over the cations. The mean bond length averages each kind of bond's median. The formation energy is from the elements' crystals and molecules, whose runs had their own cutoff and k-meshes, with no correction. The electrons' responses are plain r²SCAN's. The spectrum is of independent electrons on a finer mesh, with the empty bands raised by HSE06's shift. Tauc's line is fitted where α is 30,000 to 200,000 per cm, and no gap is given where it ends well below the cells' lowest transitions. The index is at 633 nm, from ε∞ in a finite field, with that spectrum's dispersion.", "check_against_measurements": {"summary": "Against measurements on dense films and bulk glasses of oxides and oxynitrides, this method's mean error, and its root-mean-square error in a change, were: density 1% low and 5% (45 cases); Young's modulus 18% low and 21% (29 cases); index 1% high and 3% (34 cases); dielectric constant κ 3% low and 37% (76 cases); Tauc gap 13% low and 23% (31 cases, and 1 with no value). Over amorphous materials of all sorts, they were 1% high and 2% for 50 bond lengths, and 1% high and 13% for 53 coordination numbers. No formation energy or thermal conductivity was compared.", "properties": {"density": {"bar": "met", "least_change_taken_as_resolved": "12%"}, "Young's modulus": {"bar": "missed, with an error in a change of 21% (23% among films), against a bar of 11% and 64% for predicting no change", "least_change_taken_as_resolved": "26%"}, "refractive index": {"bar": "missed, with an error in a change of 4.1% among films, against a bar of 3.5% and 19% for predicting no change", "least_change_taken_as_resolved": "7%"}, "dielectric constant κ": {"bar": "missed, with an error in a change of 37% (45% among films), against a bar of 15% and 90% for predicting no change", "least_change_taken_as_resolved": "45%"}, "Tauc gap": {"bar": "missed, with an error in a change of 23%, against a bar of 9% and 39% for predicting no change", "least_change_taken_as_resolved": "26%"}, "mean bond length": {"bar": "missed, with an error in a change of 2.7% among films, against a bar of 2% and 22% for predicting no change", "least_change_taken_as_resolved": "4%"}, "mean coordination number": {"bar": "missed, with an error in a change of 13% (15% among films), against a bar of 10% and 69% for predicting no change", "least_change_taken_as_resolved": "17%"}}}, "atoms_in_the_cell": {"Al": 20, "Mg": 10, "O": 58, "Si": 6, "Y": 4}, "density_g_per_cm3": 3.363, "youngs_modulus_gpa": 140.691, "mean_coordination": 4.775, "mean_bond_length_angstrom": 1.917, "formation_energy_ev_per_atom": -3.207, "bulk_modulus_gpa": 104.1, "shear_modulus_gpa": 55.184, "failures": [], "structure_from_the_learned_potential": {"cubic_cell_side_angstrom": 10.397, "positions_angstrom": {"Al": [[0.268, 8.207, 6.613], [2.495, 8.74, 8.559], [9.889, 2.744, 5.165], [0.678, 0.777, 7.63], [7.813, 7.041, 7.705], [6.981, 5.832, 10.003], [9.152, 9.181, 1.728], [4.972, 7.998, 6.341], [5.304, 8.479, 9.345], [2.503, 2.374, 9.606], [7.541, 6.815, 2.866], [9.372, 4.801, 7.664], [4.122, 5.13, 5.356], [4.823, 6.754, 1.589], [2.95, 1.145, 1.773], [0.674, 10.315, 0.061], [7.483, 4.722, 5.284], [0.559, 4.5, 10.221], [4.921, 1.075, 8.392], [5.404, 4.097, 7.588]], "Mg": [[2.775, 7.838, 4.231], [5.751, 1.393, 0.564], [5.39, 9.368, 3.186], [4.904, 1.798, 3.543], [2.551, 2.962, 6.373], [2.775, 8.688, 1.469], [10.233, 2.104, 1.811], [7.339, 3.856, 2.207], [7.626, 2.05, 7.015], [10.258, 7.081, 9.424]], "O": [[2.253, 9.534, 10.124], [5.797, 2.389, 7.597], [9.324, 7.999, 7.761], [5.848, 4.674, 5.959], [6.835, 8.12, 3.689], [9.928, 8.946, 5.268], [1.83, 7.185, 8.944], [5.648, 5.24, 8.917], [2.274, 10.225, 2.646], [2.444, 9.573, 5.223], [7.763, 0.172, 7.162], [7.508, 4.209, 0.273], [4.153, 7.893, 2.722], [4.322, 7.606, 0.12], [8.438, 5.901, 8.983], [4.965, 9.513, 5.337], [4.178, 8.145, 7.978], [8.575, 3.305, 8.251], [8.158, 3.064, 5.394], [4.551, 4.733, 3.673], [3.701, 4.399, 7.242], [7.523, 10.021, 1.418], [9.84, 3.179, 0.194], [7.65, 5.224, 3.605], [0.247, 2.293, 3.683], [4.055, 5.201, 1.199], [9.203, 7.433, 2.424], [1.469, 7.606, 2.63], [6.663, 7.793, 6.604], [1.874, 2.04, 7.998], [0.273, 5.523, 3.691], [0.08, 1.368, 6.101], [5.708, 10.191, 9.365], [6.585, 6.436, 1.362], [3.697, 1.598, 5.155], [5.595, 3.064, 2.028], [2.225, 4.027, 10.081], [6.512, 0.654, 3.784], [1.097, 6.795, 5.883], [1.692, 1.514, 0.53], [7.529, 1.673, 9.969], [3.992, 6.865, 5.486], [8.316, 5.688, 6.514], [8.84, 10.14, 3.475], [10.296, 0.147, 1.638], [2.379, 4.567, 5.095], [8.227, 2.131, 2.286], [9.751, 8.739, 0.077], [3.172, 2.784, 2.451], [0.285, 5.823, 0.971], [6.876, 7.713, 9.264], [0.057, 4.247, 6.038], [1.249, 9.442, 7.504], [3.772, 0.238, 7.375], [10.138, 0.598, 9.095], [4.626, 0.505, 1.928], [4.199, 1.962, 9.745], [0.358, 5.14, 8.635]], "Si": [[0.268, 6.564, 2.426], [3.676, 0.079, 5.756], [0.964, 5.35, 5.184], [4.247, 3.991, 2.28], [8.347, 3.049, 9.87], [7.739, 0.671, 2.717]], "Y": [[8.132, 9.942, 9.194], [3.357, 5.708, 9.215], [7.779, 9.354, 5.35], [0.646, 0.091, 4.077]]}}, "structure_relaxed_by_dft": {"cubic_cell_side_angstrom": 10.333, "positions_angstrom": {"Al": [[0.45, 8.136, 6.687], [2.514, 8.99, 8.304], [9.783, 2.753, 5.083], [0.509, 0.958, 7.643], [7.834, 6.972, 7.632], [6.921, 5.77, 9.918], [9.099, 9.16, 1.759], [5.012, 7.839, 6.187], [5.221, 8.275, 9.231], [2.539, 2.431, 9.54], [7.43, 6.819, 2.83], [9.437, 4.773, 7.605], [4.197, 4.935, 5.353], [4.709, 6.731, 1.554], [2.956, 1.131, 1.809], [0.658, 10.268, 0.056], [7.447, 4.766, 5.284], [0.654, 4.499, 10.181], [4.927, 0.974, 8.325], [5.345, 4.006, 7.634]], "Mg": [[2.769, 7.66, 4.153], [5.69, 1.532, 0.585], [5.382, 9.391, 3.159], [4.834, 1.837, 3.784], [2.396, 2.943, 6.235], [2.711, 8.661, 1.465], [10.208, 2.103, 1.839], [7.232, 3.863, 2.201], [7.616, 2.031, 6.924], [10.162, 7.121, 9.335]], "O": [[2.192, 9.402, 10.017], [5.738, 2.298, 7.471], [9.259, 8.027, 7.713], [5.91, 4.763, 6.131], [6.804, 8.137, 3.694], [9.975, 8.798, 5.27], [1.6, 7.439, 8.254], [5.501, 5.131, 8.97], [2.297, 10.155, 2.69], [2.427, 9.274, 5.263], [7.636, 0.156, 7.162], [7.565, 4.223, 0.287], [4.151, 7.97, 2.634], [4.14, 7.378, 0.005], [8.45, 5.83, 8.901], [4.935, 9.446, 5.36], [4.156, 7.941, 7.817], [8.62, 3.276, 8.187], [8.084, 3.112, 5.322], [4.786, 3.888, 4.018], [3.654, 4.311, 7.098], [7.483, 10.004, 1.468], [9.866, 3.183, 0.2], [7.51, 5.248, 3.592], [0.329, 2.269, 3.695], [3.809, 5.318, 1.941], [9.11, 7.388, 2.387], [1.43, 7.587, 2.615], [6.681, 7.673, 6.528], [1.786, 2.154, 7.961], [0.236, 5.42, 3.564], [10.168, 1.401, 6.111], [5.628, 9.994, 9.301], [6.471, 6.414, 1.331], [3.477, 1.457, 5.247], [5.497, 3.169, 1.75], [2.357, 4.118, 10.023], [6.474, 0.732, 3.843], [1.188, 6.725, 5.702], [1.751, 1.499, 0.5], [7.452, 1.704, 9.903], [4.117, 6.684, 5.258], [8.447, 5.682, 6.425], [8.816, 10.126, 3.517], [10.287, 0.147, 1.67], [2.437, 4.535, 4.882], [8.196, 2.174, 2.313], [9.677, 8.716, 0.096], [3.078, 2.724, 2.514], [0.328, 5.898, 0.868], [6.818, 7.565, 9.193], [0.189, 4.171, 5.978], [1.155, 9.688, 7.399], [3.646, 0.06, 7.458], [9.982, 0.7, 9.136], [4.643, 0.575, 1.954], [4.204, 1.933, 9.605], [0.526, 5.163, 8.565]], "Si": [[0.241, 6.546, 2.37], [3.576, 10.267, 5.795], [1.009, 5.287, 5.029], [4.206, 3.87, 2.455], [8.358, 3.035, 9.815], [7.694, 0.719, 2.775]], "Y": [[8.027, 9.865, 9.176], [3.05, 5.835, 8.7], [7.871, 9.242, 5.398], [0.684, 0.043, 4.125]]}}, "run_times": ["melt and quench on the learned potential PET-MAD-S 1.6 (with VASP's single points, to correct its pressure), 6 runs (97 to 102 atoms): 5,836 to 8,168 s each on 4 vCPUs (AMD EPYC).", "r²SCAN+rVV10 relaxation in VASP, 6 runs (97 to 102 atoms): 218 to 480 s each on 16 vCPUs (AMD EPYC, Intel Xeon).", "r²SCAN response to a field in VASP, 4 runs (97 to 102 atoms): 741 to 1,125 s each on 16 vCPUs (AMD EPYC, Intel Xeon).", "r²SCAN+rVV10 force constants in VASP, 4 runs (97 to 102 atoms): 361 to 935 s each on 16 vCPUs (AMD EPYC, Intel Xeon).", "r²SCAN+rVV10 elastic constants in VASP, 6 runs (97 to 102 atoms): 665 to 1,577 s each on 16 vCPUs (AMD EPYC, Intel Xeon).", "HSE06 levels in VASP, 4 runs (97 to 102 atoms): 111 to 201 s each on 16 vCPUs (Intel Xeon).", "r²SCAN optical spectrum in VASP, 4 runs (97 to 102 atoms): 427 to 629 s each on 16 vCPUs (AMD EPYC, Intel Xeon)."]}